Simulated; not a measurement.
{"series": "On LaF₃(0001), AlCl(CH₃)₂ hands one CH₃ after another to one La atom", "what_changes": "the number that the atom has already", "about": "These values are gathered from the members' own records, and the series may have further members that aren't given here. A pair of members is compared in the methods that have both. The methods disagree on it if two put it in opposite orders, each by more than any stated margin, and it's otherwise too close to tell if one is within that margin. Signs are counted likewise. A percentage is null where the mean size is within the margin. Agreement between methods doesn't show that they're right.", "quantities": [{"quantity": "the barrier from the lowest earlier minimum on the surface to the saddle, in eV", "methods_and_checks": ["A model of a step in thermal atomic layer etching. Materials and reagents are varied systematically, so this pair needn't be a known or workable etch. A star marks what is bound to the surface. Each gas is the one written molecule, though some would condense or form dimers, as those of Al and Ga do strongly. Plane-wave PAW DFT on slabs in the DFT code, with no zero-point terms. A learned potential proposed the structures, r²SCAN+rVV10 converged them, and any other method is a single point on those. This sort missed our check against the temperatures at which chlorosilanes begin to exchange Cl for F on fluoride powders, which tests only an order. Over 14 cases, the path's highest point over the free reagent in r²SCAN+rVV10 put 16 of 22 like pairs (73%) in the measured order, where the mark was 75% and chance gives 50%. No other reagent or sort of surface was tested. Si(CH₃)₄, which doesn't react, lay above SiCl₄ on 5 of the 5 fluorides that have both values, where the mark was 5 of 6. No single step's measured barrier was found. RPBE has no dispersion term, so can put a state that dispersion binds, as it does a large adsorbed molecule, far too high. The methods' agreement is therefore also counted without it. A search with twice the effort and another seed led DFT to a highest saddle or a product over 0.1 eV lower in 8 of 28 repeated cases (by up to 1.19 eV), and to another sort of outcome in 3. On bare oxides alone, it found a lower one in 4 of 7. "], "members": [{"member": "0", "note": "F* + AlCl(CH₃)₂ → CH₃* + AlFCl(CH₃). Al goes to a bridging F of the same La atom. The Al–F bond is already made at the path's start, and its forming may have a barrier. In r²SCAN+rVV10 this path's own products lie 0.8 eV above the saddle. In r²SCAN+rVV10 another proposed path, which wasn't followed, has a saddle 1.8 eV lower. Its own record lists a doubt.", "r²SCAN+rVV10": 2.21, "HSE06-D3(BJ)": 2.25, "rev-vdW-DF2": 2.19, "RPBE": 2.29, "ωB97M-V": 2.26}, {"member": "1", "note": "F* + AlCl(CH₃)₂ → CH₃* + AlFCl(CH₃). Al goes to a bridging F that isn't bonded to that La atom. The Al–F bond is already made at the path's start, and its forming may have a barrier. In r²SCAN+rVV10 this path's own products lie 0.8 eV above the saddle. Once the gas had left, the ligand moved to another atom.", "r²SCAN+rVV10": 2.11, "HSE06-D3(BJ)": 2.14, "rev-vdW-DF2": 2.06, "RPBE": 2.14, "ωB97M-V": 2.15}, {"member": "2", "note": "F* + AlCl(CH₃)₂ → CH₃* + AlFCl(CH₃). Al goes to a bridging F that isn't bonded to that La atom. The Al–F bond is already made at the path's start, and its forming may have a barrier. In r²SCAN+rVV10 this path's own products lie 0.8 eV above the saddle. Once the gas had left, the ligand moved to another atom. The forms with several ligands are from one search alone.", "r²SCAN+rVV10": 2.08, "HSE06-D3(BJ)": 2.12, "rev-vdW-DF2": 2.03, "RPBE": 2.17, "ωB97M-V": 2.09}], "agreement": {"margin": 0.03, "all methods but RPBE": {"on_each_member's_sign": {"agree": 3, "disagree": 0}, "on_each_pair's_order": {"agree": 2, "disagree": 0, "too_close_to_tell": 1}}, "all methods": {"on_each_member's_sign": {"agree": 3, "disagree": 0}, "on_each_pair's_order": {"agree": 2, "disagree": 0, "too_close_to_tell": 1}}, "HSE06-D3(BJ) against r²SCAN+rVV10": {"on_each_member's_sign": {"agree": 3, "disagree": 0}, "on_each_pair's_order": {"agree": 2, "disagree": 0, "too_close_to_tell": 1}, "mean_difference": 0.0367, "mean_absolute_difference_as_percent_of_the_mean_size": 1.7, "mean_absolute_difference_in_changes_between_members_as_percent_of_their_mean_size": 7.7}, "rev-vdW-DF2 against r²SCAN+rVV10": {"on_each_member's_sign": {"agree": 3, "disagree": 0}, "on_each_pair's_order": {"agree": 2, "disagree": 0, "too_close_to_tell": 1}, "mean_difference": -0.04, "mean_absolute_difference_as_percent_of_the_mean_size": 1.9, "mean_absolute_difference_in_changes_between_members_as_percent_of_their_mean_size": 23.1}, "ωB97M-V against r²SCAN+rVV10": {"on_each_member's_sign": {"agree": 3, "disagree": 0}, "on_each_pair's_order": {"agree": 2, "disagree": 0, "too_close_to_tell": 1}, "mean_difference": 0.0333, "mean_absolute_difference_as_percent_of_the_mean_size": 1.6, "mean_absolute_difference_in_changes_between_members_as_percent_of_their_mean_size": 30.8}, "RPBE against r²SCAN+rVV10": {"on_each_member's_sign": {"agree": 3, "disagree": 0}, "on_each_pair's_order": {"agree": 2, "disagree": 0, "too_close_to_tell": 1}, "mean_difference": 0.0667, "mean_absolute_difference_as_percent_of_the_mean_size": 3.1, "mean_absolute_difference_in_changes_between_members_as_percent_of_their_mean_size": 46.2}}}, {"quantity": "the largest rise on the whole way from the reactants to the products, any desorption included, in eV", "methods_and_checks": ["A model of a step in thermal atomic layer etching. Materials and reagents are varied systematically, so this pair needn't be a known or workable etch. A star marks what is bound to the surface. Each gas is the one written molecule, though some would condense or form dimers, as those of Al and Ga do strongly. Plane-wave PAW DFT on slabs in the DFT code, with no zero-point terms. A learned potential proposed the structures, r²SCAN+rVV10 converged them, and any other method is a single point on those. This sort missed our check against the temperatures at which chlorosilanes begin to exchange Cl for F on fluoride powders, which tests only an order. Over 14 cases, the path's highest point over the free reagent in r²SCAN+rVV10 put 16 of 22 like pairs (73%) in the measured order, where the mark was 75% and chance gives 50%. No other reagent or sort of surface was tested. Si(CH₃)₄, which doesn't react, lay above SiCl₄ on 5 of the 5 fluorides that have both values, where the mark was 5 of 6. No single step's measured barrier was found. RPBE has no dispersion term, so can put a state that dispersion binds, as it does a large adsorbed molecule, far too high. The methods' agreement is therefore also counted without it. A search with twice the effort and another seed led DFT to a highest saddle or a product over 0.1 eV lower in 8 of 28 repeated cases (by up to 1.19 eV), and to another sort of outcome in 3. On bare oxides alone, it found a lower one in 4 of 7. "], "members": [{"member": "0", "note": "F* + AlCl(CH₃)₂ → CH₃* + AlFCl(CH₃). Al goes to a bridging F of the same La atom. The Al–F bond is already made at the path's start, and its forming may have a barrier. In r²SCAN+rVV10 this path's own products lie 0.8 eV above the saddle. In r²SCAN+rVV10 another proposed path, which wasn't followed, has a saddle 1.8 eV lower. Its own record lists a doubt.", "r²SCAN+rVV10": 2.97, "HSE06-D3(BJ)": 3.03, "rev-vdW-DF2": 2.66, "RPBE": 2.29, "ωB97M-V": 2.96}, {"member": "1", "note": "F* + AlCl(CH₃)₂ → CH₃* + AlFCl(CH₃). Al goes to a bridging F that isn't bonded to that La atom. The Al–F bond is already made at the path's start, and its forming may have a barrier. In r²SCAN+rVV10 this path's own products lie 0.8 eV above the saddle. Once the gas had left, the ligand moved to another atom.", "r²SCAN+rVV10": 2.89, "HSE06-D3(BJ)": 2.91, "rev-vdW-DF2": 2.53, "RPBE": 2.14, "ωB97M-V": 2.86}, {"member": "2", "note": "F* + AlCl(CH₃)₂ → CH₃* + AlFCl(CH₃). Al goes to a bridging F that isn't bonded to that La atom. The Al–F bond is already made at the path's start, and its forming may have a barrier. In r²SCAN+rVV10 this path's own products lie 0.8 eV above the saddle. Once the gas had left, the ligand moved to another atom. The forms with several ligands are from one search alone.", "r²SCAN+rVV10": 2.9, "HSE06-D3(BJ)": 2.94, "rev-vdW-DF2": 2.57, "RPBE": 2.17, "ωB97M-V": 2.87}], "agreement": {"margin": 0.03, "all methods but RPBE": {"on_each_member's_sign": {"agree": 3, "disagree": 0}, "on_each_pair's_order": {"agree": 2, "disagree": 0, "too_close_to_tell": 1}}, "all methods": {"on_each_member's_sign": {"agree": 3, "disagree": 0}, "on_each_pair's_order": {"agree": 2, "disagree": 0, "too_close_to_tell": 1}}, "HSE06-D3(BJ) against r²SCAN+rVV10": {"on_each_member's_sign": {"agree": 3, "disagree": 0}, "on_each_pair's_order": {"agree": 2, "disagree": 0, "too_close_to_tell": 1}, "mean_difference": 0.04, "mean_absolute_difference_as_percent_of_the_mean_size": 1.4, "mean_absolute_difference_in_changes_between_members_as_percent_of_their_mean_size": 50.0}, "rev-vdW-DF2 against r²SCAN+rVV10": {"on_each_member's_sign": {"agree": 3, "disagree": 0}, "on_each_pair's_order": {"agree": 2, "disagree": 0, "too_close_to_tell": 1}, "mean_difference": -0.333, "mean_absolute_difference_as_percent_of_the_mean_size": 11.4, "mean_absolute_difference_in_changes_between_members_as_percent_of_their_mean_size": 62.5}, "ωB97M-V against r²SCAN+rVV10": {"on_each_member's_sign": {"agree": 3, "disagree": 0}, "on_each_pair's_order": {"agree": 2, "disagree": 0, "too_close_to_tell": 1}, "mean_difference": -0.0233, "mean_absolute_difference_as_percent_of_the_mean_size": 0.8, "mean_absolute_difference_in_changes_between_members_as_percent_of_their_mean_size": 25.0}, "RPBE against r²SCAN+rVV10": {"on_each_member's_sign": {"agree": 3, "disagree": 0}, "on_each_pair's_order": {"agree": 2, "disagree": 0, "too_close_to_tell": 1}, "mean_difference": -0.72, "mean_absolute_difference_as_percent_of_the_mean_size": 24.7, "mean_absolute_difference_in_changes_between_members_as_percent_of_their_mean_size": 87.5}}}, {"quantity": "the saddle's energy from the gas, in eV", "methods_and_checks": ["A model of a step in thermal atomic layer etching. Materials and reagents are varied systematically, so this pair needn't be a known or workable etch. A star marks what is bound to the surface. Each gas is the one written molecule, though some would condense or form dimers, as those of Al and Ga do strongly. Plane-wave PAW DFT on slabs in the DFT code, with no zero-point terms. A learned potential proposed the structures, r²SCAN+rVV10 converged them, and any other method is a single point on those. This sort missed our check against the temperatures at which chlorosilanes begin to exchange Cl for F on fluoride powders, which tests only an order. Over 14 cases, the path's highest point over the free reagent in r²SCAN+rVV10 put 16 of 22 like pairs (73%) in the measured order, where the mark was 75% and chance gives 50%. No other reagent or sort of surface was tested. Si(CH₃)₄, which doesn't react, lay above SiCl₄ on 5 of the 5 fluorides that have both values, where the mark was 5 of 6. No single step's measured barrier was found. RPBE has no dispersion term, so can put a state that dispersion binds, as it does a large adsorbed molecule, far too high. The methods' agreement is therefore also counted without it. A search with twice the effort and another seed led DFT to a highest saddle or a product over 0.1 eV lower in 8 of 28 repeated cases (by up to 1.19 eV), and to another sort of outcome in 3. On bare oxides alone, it found a lower one in 4 of 7. "], "members": [{"member": "0", "note": "F* + AlCl(CH₃)₂ → CH₃* + AlFCl(CH₃). Al goes to a bridging F of the same La atom. The Al–F bond is already made at the path's start, and its forming may have a barrier. In r²SCAN+rVV10 this path's own products lie 0.8 eV above the saddle. In r²SCAN+rVV10 another proposed path, which wasn't followed, has a saddle 1.8 eV lower. Its own record lists a doubt.", "r²SCAN+rVV10": 0.27, "HSE06-D3(BJ)": 0.24, "rev-vdW-DF2": 0.56, "RPBE": 1.63, "ωB97M-V": 0.34}, {"member": "1", "note": "F* + AlCl(CH₃)₂ → CH₃* + AlFCl(CH₃). Al goes to a bridging F that isn't bonded to that La atom. The Al–F bond is already made at the path's start, and its forming may have a barrier. In r²SCAN+rVV10 this path's own products lie 0.8 eV above the saddle. Once the gas had left, the ligand moved to another atom.", "r²SCAN+rVV10": 0.21, "HSE06-D3(BJ)": 0.2, "rev-vdW-DF2": 0.49, "RPBE": 1.61, "ωB97M-V": 0.26}, {"member": "2", "note": "F* + AlCl(CH₃)₂ → CH₃* + AlFCl(CH₃). Al goes to a bridging F that isn't bonded to that La atom. The Al–F bond is already made at the path's start, and its forming may have a barrier. In r²SCAN+rVV10 this path's own products lie 0.8 eV above the saddle. Once the gas had left, the ligand moved to another atom. The forms with several ligands are from one search alone.", "r²SCAN+rVV10": 0.2, "HSE06-D3(BJ)": 0.18, "rev-vdW-DF2": 0.47, "RPBE": 1.63, "ωB97M-V": 0.22}], "agreement": {"margin": 0.03, "all methods but RPBE": {"on_each_member's_sign": {"agree": 3, "disagree": 0}, "on_each_pair's_order": {"agree": 2, "disagree": 0, "too_close_to_tell": 1}}, "all methods": {"on_each_member's_sign": {"agree": 3, "disagree": 0}, "on_each_pair's_order": {"agree": 0, "disagree": 0, "too_close_to_tell": 3}}, "HSE06-D3(BJ) against r²SCAN+rVV10": {"on_each_member's_sign": {"agree": 3, "disagree": 0}, "on_each_pair's_order": {"agree": 2, "disagree": 0, "too_close_to_tell": 1}, "mean_difference": -0.02, "mean_absolute_difference_as_percent_of_the_mean_size": 8.8, "mean_absolute_difference_in_changes_between_members_as_percent_of_their_mean_size": 28.6}, "rev-vdW-DF2 against r²SCAN+rVV10": {"on_each_member's_sign": {"agree": 3, "disagree": 0}, "on_each_pair's_order": {"agree": 2, "disagree": 0, "too_close_to_tell": 1}, "mean_difference": 0.28, "mean_absolute_difference_as_percent_of_the_mean_size": 123.5, "mean_absolute_difference_in_changes_between_members_as_percent_of_their_mean_size": 28.6}, "ωB97M-V against r²SCAN+rVV10": {"on_each_member's_sign": {"agree": 3, "disagree": 0}, "on_each_pair's_order": {"agree": 2, "disagree": 0, "too_close_to_tell": 1}, "mean_difference": 0.0467, "mean_absolute_difference_as_percent_of_the_mean_size": 20.6, "mean_absolute_difference_in_changes_between_members_as_percent_of_their_mean_size": 71.4}, "RPBE against r²SCAN+rVV10": {"on_each_member's_sign": {"agree": 3, "disagree": 0}, "on_each_pair's_order": {"agree": 0, "disagree": 0, "too_close_to_tell": 3}, "mean_difference": 1.4, "mean_absolute_difference_as_percent_of_the_mean_size": 616.2, "mean_absolute_difference_in_changes_between_members_as_percent_of_their_mean_size": 100.0}}}, {"quantity": "the adsorption energy, in eV", "methods_and_checks": ["A model of a step in thermal atomic layer etching. Materials and reagents are varied systematically, so this pair needn't be a known or workable etch. A star marks what is bound to the surface. Each gas is the one written molecule, though some would condense or form dimers, as those of Al and Ga do strongly. Plane-wave PAW DFT on slabs in the DFT code, with no zero-point terms. A learned potential proposed the structures, r²SCAN+rVV10 converged them, and any other method is a single point on those. This sort missed our check against the temperatures at which chlorosilanes begin to exchange Cl for F on fluoride powders, which tests only an order. Over 14 cases, the path's highest point over the free reagent in r²SCAN+rVV10 put 16 of 22 like pairs (73%) in the measured order, where the mark was 75% and chance gives 50%. No other reagent or sort of surface was tested. Si(CH₃)₄, which doesn't react, lay above SiCl₄ on 5 of the 5 fluorides that have both values, where the mark was 5 of 6. No single step's measured barrier was found. RPBE has no dispersion term, so can put a state that dispersion binds, as it does a large adsorbed molecule, far too high. The methods' agreement is therefore also counted without it. A search with twice the effort and another seed led DFT to a highest saddle or a product over 0.1 eV lower in 8 of 28 repeated cases (by up to 1.19 eV), and to another sort of outcome in 3. On bare oxides alone, it found a lower one in 4 of 7. "], "members": [{"member": "0", "note": "F* + AlCl(CH₃)₂ → CH₃* + AlFCl(CH₃). The gas is bound as an adduct, by its Al to the surface's F. Its own record lists a doubt.", "r²SCAN+rVV10": -1.94, "HSE06-D3(BJ)": -2.01, "rev-vdW-DF2": -1.62, "RPBE": -0.65, "ωB97M-V": -1.93}, {"member": "1", "note": "F* + AlCl(CH₃)₂ → CH₃* + AlFCl(CH₃). The gas is bound as an adduct, by its Al to the surface's F. Once the gas had left, the ligand moved to another atom.", "r²SCAN+rVV10": -1.9, "HSE06-D3(BJ)": -1.94, "rev-vdW-DF2": -1.57, "RPBE": -0.53, "ωB97M-V": -1.89}, {"member": "2", "note": "F* + AlCl(CH₃)₂ → CH₃* + AlFCl(CH₃). The gas is bound as an adduct, by its Al to the surface's F. Once the gas had left, the ligand moved to another atom. The forms with several ligands are from one search alone.", "r²SCAN+rVV10": -1.88, "HSE06-D3(BJ)": -1.94, "rev-vdW-DF2": -1.57, "RPBE": -0.54, "ωB97M-V": -1.87}], "agreement": {"margin": 0.03, "all methods but RPBE": {"on_each_member's_sign": {"agree": 3, "disagree": 0}, "on_each_pair's_order": {"agree": 2, "disagree": 0, "too_close_to_tell": 1}}, "all methods": {"on_each_member's_sign": {"agree": 3, "disagree": 0}, "on_each_pair's_order": {"agree": 2, "disagree": 0, "too_close_to_tell": 1}}, "HSE06-D3(BJ) against r²SCAN+rVV10": {"on_each_member's_sign": {"agree": 3, "disagree": 0}, "on_each_pair's_order": {"agree": 2, "disagree": 0, "too_close_to_tell": 1}, "mean_difference": -0.0567, "mean_absolute_difference_as_percent_of_the_mean_size": 3.0, "mean_absolute_difference_in_changes_between_members_as_percent_of_their_mean_size": 50.0}, "rev-vdW-DF2 against r²SCAN+rVV10": {"on_each_member's_sign": {"agree": 3, "disagree": 0}, "on_each_pair's_order": {"agree": 2, "disagree": 0, "too_close_to_tell": 1}, "mean_difference": 0.32, "mean_absolute_difference_as_percent_of_the_mean_size": 16.8, "mean_absolute_difference_in_changes_between_members_as_percent_of_their_mean_size": 33.3}, "ωB97M-V against r²SCAN+rVV10": {"on_each_member's_sign": {"agree": 3, "disagree": 0}, "on_each_pair's_order": {"agree": 2, "disagree": 0, "too_close_to_tell": 1}, "mean_difference": 0.01, "mean_absolute_difference_as_percent_of_the_mean_size": 0.5, "mean_absolute_difference_in_changes_between_members_as_percent_of_their_mean_size": 0.0}, "RPBE against r²SCAN+rVV10": {"on_each_member's_sign": {"agree": 3, "disagree": 0}, "on_each_pair's_order": {"agree": 2, "disagree": 0, "too_close_to_tell": 1}, "mean_difference": 1.33, "mean_absolute_difference_as_percent_of_the_mean_size": 69.9, "mean_absolute_difference_in_changes_between_members_as_percent_of_their_mean_size": 133.3}}}, {"quantity": "the reaction energy, in eV", "methods_and_checks": ["A model of a step in thermal atomic layer etching. Materials and reagents are varied systematically, so this pair needn't be a known or workable etch. A star marks what is bound to the surface. Each gas is the one written molecule, though some would condense or form dimers, as those of Al and Ga do strongly. Plane-wave PAW DFT on slabs in the DFT code, with no zero-point terms. A learned potential proposed the structures, r²SCAN+rVV10 converged them, and any other method is a single point on those. This sort missed our check against the temperatures at which chlorosilanes begin to exchange Cl for F on fluoride powders, which tests only an order. Over 14 cases, the path's highest point over the free reagent in r²SCAN+rVV10 put 16 of 22 like pairs (73%) in the measured order, where the mark was 75% and chance gives 50%. No other reagent or sort of surface was tested. Si(CH₃)₄, which doesn't react, lay above SiCl₄ on 5 of the 5 fluorides that have both values, where the mark was 5 of 6. No single step's measured barrier was found. RPBE has no dispersion term, so can put a state that dispersion binds, as it does a large adsorbed molecule, far too high. The methods' agreement is therefore also counted without it. A search with twice the effort and another seed led DFT to a highest saddle or a product over 0.1 eV lower in 8 of 28 repeated cases (by up to 1.19 eV), and to another sort of outcome in 3. On bare oxides alone, it found a lower one in 4 of 7. "], "members": [{"member": "0", "note": "F* + AlCl(CH₃)₂ → CH₃* + AlFCl(CH₃). Its own record lists a doubt.", "r²SCAN+rVV10": 1.04, "HSE06-D3(BJ)": 1.02, "rev-vdW-DF2": 1.03, "RPBE": 1.2, "ωB97M-V": 1.04}, {"member": "1", "note": "F* + AlCl(CH₃)₂ → CH₃* + AlFCl(CH₃). Once the gas had left, the ligand moved to another atom.", "r²SCAN+rVV10": 0.99, "HSE06-D3(BJ)": 0.97, "rev-vdW-DF2": 0.97, "RPBE": 1.12, "ωB97M-V": 0.97}, {"member": "2", "note": "F* + AlCl(CH₃)₂ → CH₃* + AlFCl(CH₃). Once the gas had left, the ligand moved to another atom. A first search with the ligand held on the reacting atom put it 0.5 eV higher in r²SCAN+rVV10. The forms with several ligands are from one search alone.", "r²SCAN+rVV10": 1.02, "HSE06-D3(BJ)": 1.0, "rev-vdW-DF2": 1.0, "RPBE": 1.16, "ωB97M-V": 1.0}], "agreement": {"margin": 0.03, "all methods but RPBE": {"on_each_member's_sign": {"agree": 3, "disagree": 0}, "on_each_pair's_order": {"agree": 1, "disagree": 0, "too_close_to_tell": 2}}, "all methods": {"on_each_member's_sign": {"agree": 3, "disagree": 0}, "on_each_pair's_order": {"agree": 1, "disagree": 0, "too_close_to_tell": 2}}, "HSE06-D3(BJ) against r²SCAN+rVV10": {"on_each_member's_sign": {"agree": 3, "disagree": 0}, "on_each_pair's_order": {"agree": 1, "disagree": 0, "too_close_to_tell": 2}, "mean_difference": -0.02, "mean_absolute_difference_as_percent_of_the_mean_size": 2.0, "mean_absolute_difference_in_changes_between_members_as_percent_of_their_mean_size": 0.0}, "rev-vdW-DF2 against r²SCAN+rVV10": {"on_each_member's_sign": {"agree": 3, "disagree": 0}, "on_each_pair's_order": {"agree": 1, "disagree": 0, "too_close_to_tell": 2}, "mean_difference": -0.0167, "mean_absolute_difference_as_percent_of_the_mean_size": 1.6, "mean_absolute_difference_in_changes_between_members_as_percent_of_their_mean_size": 20.0}, "ωB97M-V against r²SCAN+rVV10": {"on_each_member's_sign": {"agree": 3, "disagree": 0}, "on_each_pair's_order": {"agree": 1, "disagree": 0, "too_close_to_tell": 2}, "mean_difference": -0.0133, "mean_absolute_difference_as_percent_of_the_mean_size": 1.3, "mean_absolute_difference_in_changes_between_members_as_percent_of_their_mean_size": 40.0}, "RPBE against r²SCAN+rVV10": {"on_each_member's_sign": {"agree": 3, "disagree": 0}, "on_each_pair's_order": {"agree": 1, "disagree": 0, "too_close_to_tell": 2}, "mean_difference": 0.143, "mean_absolute_difference_as_percent_of_the_mean_size": 14.1, "mean_absolute_difference_in_changes_between_members_as_percent_of_their_mean_size": 60.0}}}]}